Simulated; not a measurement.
{"formula": "Zr3TiAs2", "space_group": "Immm", "property": "electric field gradients and quadrupole couplings", "method": {"name": "r²SCAN", "program": "dft", "known_error": "In our tests on 74 crystals, none a known magnet or with a U, 83 quadrupole couplings lay typically 10% from the measured ones, but small ones can be far off, and in four salts with nearly degenerate d orbitals Fe's Mössbauer splittings were mostly 1.6 to 3 times too large."}, "notes": ["The gradients are for atoms at rest. Vzz is the tensor's principal value of largest size. A coupling is the size of eQVzz/h, for the isotope's tabulated quadrupole moment Q (Stone, IAEA, INDC(NDS)-0833, 2021). A site's number counts its element's sites in the structure's order.", "The gradients are those of the magnetic state, whose order, uneven filling of the orbitals or slight distortion can give a site a gradient or an asymmetry that the structure's symmetry forbids. Where it makes a site's atoms differ, the largest is given. An NQR line leaves out the hyperfine field of that order, which would split it."], "caution": "Some of these results are doubtful; see the notes after them.", "values": {"sites": {"Zr1": {"Vzz_1e21_V_per_m2": 5.82, "asymmetry": 0.85, "isotope": "91Zr", "quadrupole_coupling_size_MHz": 24.8, "highest_NQR_line_MHz": 6.71}, "Zr2": {"Vzz_1e21_V_per_m2": -7.79, "asymmetry": 0.03, "isotope": "91Zr", "quadrupole_coupling_size_MHz": 33.2, "highest_NQR_line_MHz": 9.95}, "Ti": {"Vzz_1e21_V_per_m2": -3.4, "asymmetry": 0.33, "isotope": "49Ti", "quadrupole_coupling_size_MHz": 20.3, "highest_NQR_line_MHz": 4.31}, "As": {"Vzz_1e21_V_per_m2": -1.08, "asymmetry": 0.16, "Vzz_axis": "along b", "isotope": "75As", "quadrupole_coupling_size_MHz": 8.14, "highest_NQR_line_MHz": 4.09}}}, "structure": {"cell": {"a": 3.813, "b": 3.923, "c": 15.06}, "sites": [["Zr", "2a", 0, 0, 0], ["Zr", "4j", 0.5, 0, 0.179], ["Ti", "2c", 0.5, 0.5, 0], ["As", "4j", 0.5, 0, 0.3661]], "relaxed_in": "r²SCAN", "starting_structure": "a calculated one from the Alexandria database"}, "ground_state": {"method": "r²SCAN", "program": "dft", "energy_above_hull_meV_per_atom": 20, "magnetic_order": "antiferromagnetic"}, "notes_on_the_results": {"notes": ["By Löwdin's projections, As's p orbital along the axis of Vzz holds 1.29 electrons, and the two across it 1.30 each on average. These counts move charge from anions to cations, so they compare only between sites with like neighbours, and to about 0.03 electron. In our tests an imbalance of under 0.2 electron followed the gradient poorly.", "At Zr1, Zr2 and Ti, a coarser mesh of k-points may change the gradient by up to a quarter, or by 0.04 × 10²¹ V/m² where it is small.", "Where the asymmetry is near 1, Vzz's sign and axis say little.", "The remaining notes are on the crystal's structure and ground state.", "Only some starts reach its moments, and DFT often gives such a metal moments that the real one lacks, so this one's may not be real."]}, "run_times": {"this_property": ["r²SCAN single point with electric field gradients, 2 runs (12 atoms, spin-polarised): 72 s (450 k-points) and 2.5 min (972 k-points) on 16 vCPUs (AMD EPYC).", "r²SCAN single point (12 atoms, 400 k-points, spin-polarised): 47 s on 16 vCPUs (AMD EPYC).", "Together these used 72 vCPU-minutes."]}}